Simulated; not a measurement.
{"series": "Binding of C₂H₄O₇P₂⁴⁻, to give M(III) with 1 × 1-hydroxyethane-1,1-diphosphonate, at a net charge of −1", "what_changes": "the element M", "about": "These values are gathered from the members' own records, and the series may have further members that aren't given here. A pair of members is compared in the methods that have both. The methods disagree on it if two put it in opposite orders, each by more than any stated margin, and it's otherwise too close to tell if one is within that margin. Signs are counted likewise. A percentage is null where the mean size is within the margin. Agreement between methods doesn't show that they're right.", "quantities": [{"quantity": "log₁₀ K of binding, with 12 outer waters", "methods_and_checks": ["Single points in def2-TZVPD and SMD water, with any CCSD(T) in a local approximation (DLPNO) and near its basis limit, on B3LYP-D4's structures and vibrations of the lowest forms that a learned potential proposed, at 25 °C. Any CCSD(T) has ωB97M-V's outer waters. All methods share their arrangements, which scatter by about 6 kJ/mol a solute, so small differences between members may be chance. Against 553 binding constants that were measured, or follow from measured constants, ωB97M-V's values with 12 outer waters were 2.5 powers of ten off on average (50% of their mean size), with a mean error of +1.8. The other methods' average misses were: PBE0-D3(BJ) 3.3, r²SCAN-D4 2.9, CCSD(T) 2.5 (on 131). Between like-charged cases that differ only in the ion or the ligand, the 2741 changes were off by 67% of their measured mean size, and 92% of the 1754 of a power of ten or more had the right sign. Within one oxidation state, the 2708 changes were off by 67% of their measured mean size, and 92% of the 1736 of a power of ten or more had the right sign. The check of ωB97M-V, whose marks were 2 powers of ten, 50% and 85%, was missed."], "members": [{"member": "Al", "note": "[Al(H₂O)₆]³⁺ + C₂H₄O₇P₂⁴⁻ ⇌ [Al(C₂H₄O₇P₂)(H₂O)₄]⁻ + 2 H₂O.", "ωB97M-V": 21.2, "PBE0-D3(BJ)": 23.5, "r²SCAN-D4": 21.5}, {"member": "Sc", "note": "[Sc(H₂O)₇]³⁺ + C₂H₄O₇P₂⁴⁻ ⇌ [Sc(C₂H₅O₇P₂)(OH)(H₂O)₃]⁻ + 3 H₂O.", "ωB97M-V": 22.3, "PBE0-D3(BJ)": 26.4, "r²SCAN-D4": 23.0}, {"member": "Ti", "note": "[Ti(H₂O)₆]³⁺ + C₂H₄O₇P₂⁴⁻ ⇌ [Ti(C₂H₅O₇P₂)(OH)(H₂O)₃]⁻ + 2 H₂O.", "ωB97M-V": 21.8, "PBE0-D3(BJ)": 22.8, "r²SCAN-D4": 21.7}, {"member": "V", "note": "[V(H₂O)₆]³⁺ + C₂H₄O₇P₂⁴⁻ ⇌ [V(C₂H₅O₇P₂)(OH)(H₂O)₃]⁻ + 2 H₂O.", "ωB97M-V": 19.4, "PBE0-D3(BJ)": 20.6, "r²SCAN-D4": 20.1}, {"member": "Cr", "note": "[Cr(H₂O)₆]³⁺ + C₂H₄O₇P₂⁴⁻ ⇌ [Cr(C₂H₄O₇P₂)(H₂O)₄]⁻ + 2 H₂O.", "ωB97M-V": 22.8, "PBE0-D3(BJ)": 25.1, "r²SCAN-D4": 23.5}, {"member": "Mn", "note": "[Mn(H₂O)₆]³⁺ + C₂H₄O₇P₂⁴⁻ ⇌ [Mn(C₂H₅O₇P₂)(OH)(H₂O)₃]⁻ + 2 H₂O.", "ωB97M-V": 27.8, "PBE0-D3(BJ)": 29.1, "r²SCAN-D4": 27.5}, {"member": "Fe", "note": "[Fe(H₂O)₆]³⁺ + C₂H₄O₇P₂⁴⁻ ⇌ [Fe(C₂H₅O₇P₂)(OH)(H₂O)₃]⁻ + 2 H₂O.", "ωB97M-V": 21.7, "PBE0-D3(BJ)": 23.5, "r²SCAN-D4": 22.8}, {"member": "Co", "note": "[Co(H₂O)₆]³⁺ + C₂H₄O₇P₂⁴⁻ ⇌ [Co(C₂H₄O₇P₂)(H₂O)₃]⁻ + 3 H₂O. For a cluster of [Co(C₂H₄O₇P₂)(H₂O)₃]⁻: Its C₂H₄O₇P₂ has a spin population of 1.1 in ωB97M-V, and so is largely a radical. The centre's oxidation state is only formal. Its record lists a doubt.", "ωB97M-V": 24.6, "PBE0-D3(BJ)": 32.7, "r²SCAN-D4": 20.6}, {"member": "Ga", "note": "[Ga(H₂O)₆]³⁺ + C₂H₄O₇P₂⁴⁻ ⇌ [Ga(C₂H₅O₇P₂)(OH)(H₂O)₂]⁻ + 3 H₂O.", "ωB97M-V": 15.7, "PBE0-D3(BJ)": 19.1, "r²SCAN-D4": 15.3}, {"member": "Y", "note": "[Y(H₂O)₈]³⁺ + C₂H₄O₇P₂⁴⁻ ⇌ [Y(C₂H₄O₇P₂)(H₂O)₄]⁻ + 4 H₂O.", "ωB97M-V": 14.8, "PBE0-D3(BJ)": 19.9, "r²SCAN-D4": 15.7}, {"member": "Mo", "note": "[Mo(H₂O)₆]³⁺ + C₂H₄O₇P₂⁴⁻ ⇌ [Mo(C₂H₄O₇P₂)(H₂O)₄]⁻ + 2 H₂O.", "ωB97M-V": 21.5, "PBE0-D3(BJ)": 23.2, "r²SCAN-D4": 22.0}, {"member": "Ru", "note": "[Ru(H₂O)₆]³⁺ + C₂H₄O₇P₂⁴⁻ ⇌ [Ru(C₂H₅O₇P₂)(OH)(H₂O)₃]⁻ + 2 H₂O.", "ωB97M-V": 22.9, "PBE0-D3(BJ)": 24.3, "r²SCAN-D4": 22.8}, {"member": "In", "note": "[In(H₂O)₆]³⁺ + C₂H₄O₇P₂⁴⁻ ⇌ [In(C₂H₅O₇P₂)(OH)(H₂O)₃]⁻ + 2 H₂O.", "ωB97M-V": 19.4, "PBE0-D3(BJ)": 21.4, "r²SCAN-D4": 20.1}, {"member": "La", "note": "[La(H₂O)₉]³⁺ + C₂H₄O₇P₂⁴⁻ ⇌ [La(C₂H₄O₇P₂)(H₂O)₅]⁻ + 4 H₂O.", "ωB97M-V": 15.3, "PBE0-D3(BJ)": 19.2, "r²SCAN-D4": 16.3}, {"member": "Ce", "note": "[Ce(H₂O)₈]³⁺ + C₂H₄O₇P₂⁴⁻ ⇌ [Ce(C₂H₄O₇P₂)(H₂O)₄]⁻ + 4 H₂O.", "ωB97M-V": 16.6, "PBE0-D3(BJ)": 20.2, "r²SCAN-D4": 18.1}, {"member": "Bi", "note": "[Bi(H₂O)₈]³⁺ + C₂H₄O₇P₂⁴⁻ ⇌ [Bi(C₂H₅O₇P₂)(OH)(H₂O)₄]⁻ + 3 H₂O.", "ωB97M-V": 22.1, "PBE0-D3(BJ)": 23.3, "r²SCAN-D4": 20.9}], "agreement": {"margin": 0.5, "all methods": {"on_each_member's_sign": {"agree": 16, "disagree": 0}, "on_each_pair's_order": {"agree": 86, "disagree": 14, "too_close_to_tell": 20}}, "PBE0-D3(BJ) against ωB97M-V": {"on_each_member's_sign": {"agree": 16, "disagree": 0}, "on_each_pair's_order": {"agree": 98, "disagree": 4, "too_close_to_tell": 18}, "mean_difference": 2.78, "mean_absolute_difference_as_percent_of_the_mean_size": 13.5, "mean_absolute_difference_in_changes_between_members_as_percent_of_their_mean_size": 48.9}, "r²SCAN-D4 against ωB97M-V": {"on_each_member's_sign": {"agree": 16, "disagree": 0}, "on_each_pair's_order": {"agree": 89, "disagree": 9, "too_close_to_tell": 22}, "mean_difference": 0.125, "mean_absolute_difference_as_percent_of_the_mean_size": 4.3, "mean_absolute_difference_in_changes_between_members_as_percent_of_their_mean_size": 30.7}}}, {"quantity": "log₁₀ K of binding, with no outer waters", "methods_and_checks": ["Single points in def2-TZVPD and SMD water, with any CCSD(T) in a local approximation (DLPNO) and near its basis limit, on B3LYP-D4's structures and vibrations of the lowest forms that a learned potential proposed, at 25 °C. Each species' form was chosen by ωB97M-V, allowing for outer waters, and so needn't be its lowest without them, or in another method. Against 553 binding constants that were measured, or follow from measured constants, ωB97M-V's values with no outer waters were 9.3 powers of ten off on average (185% of their mean size), with a mean error of +9.3. The other methods' average misses were: PBE0-D3(BJ) 10.0, r²SCAN-D4 10.1, LC-ωPBE-D3(BJ) 10.4, CCSD(T) 9.1 (on 188). Between like-charged cases that differ only in the ion or the ligand, the 2741 changes were off by 121% of their measured mean size, and 93% of the 1754 of a power of ten or more had the right sign. Within one oxidation state, the 2708 changes were off by 120% of their measured mean size, and 93% of the 1736 of a power of ten or more had the right sign. The check of ωB97M-V, whose marks were 2 powers of ten, 50% and 85%, was missed."], "members": [{"member": "Al", "note": "[Al(H₂O)₆]³⁺ + C₂H₄O₇P₂⁴⁻ ⇌ [Al(C₂H₅O₇P₂)(OH)(H₂O)₃]⁻ + 2 H₂O.", "ωB97M-V": 49.0, "PBE0-D3(BJ)": 51.5, "r²SCAN-D4": 50.2, "LC-ωPBE-D3(BJ)": 50.7}, {"member": "Sc", "note": "[Sc(H₂O)₇]³⁺ + C₂H₄O₇P₂⁴⁻ ⇌ [Sc(C₂H₅O₇P₂)(OH)(H₂O)₃]⁻ + 3 H₂O.", "ωB97M-V": 46.9, "PBE0-D3(BJ)": 50.3, "r²SCAN-D4": 48.4, "LC-ωPBE-D3(BJ)": 49.5}, {"member": "Ti", "note": "[Ti(H₂O)₆]³⁺ + C₂H₄O₇P₂⁴⁻ ⇌ [Ti(C₂H₅O₇P₂)(OH)(H₂O)₃]⁻ + 2 H₂O.", "ωB97M-V": 50.4, "PBE0-D3(BJ)": 53.1, "r²SCAN-D4": 52.6, "LC-ωPBE-D3(BJ)": 51.7}, {"member": "V", "note": "[V(H₂O)₆]³⁺ + C₂H₄O₇P₂⁴⁻ ⇌ [V(C₂H₅O₇P₂)(OH)(H₂O)₃]⁻ + 2 H₂O.", "ωB97M-V": 51.2, "PBE0-D3(BJ)": 54.2, "r²SCAN-D4": 54.7, "LC-ωPBE-D3(BJ)": 52.8}, {"member": "Cr", "note": "[Cr(H₂O)₆]³⁺ + C₂H₄O₇P₂⁴⁻ ⇌ [Cr(C₂H₅O₇P₂)(OH)(H₂O)₃]⁻ + 2 H₂O.", "ωB97M-V": 51.8, "PBE0-D3(BJ)": 55.0, "r²SCAN-D4": 54.9, "LC-ωPBE-D3(BJ)": 53.7}, {"member": "Mn", "note": "[Mn(H₂O)₆]³⁺ + C₂H₄O₇P₂⁴⁻ ⇌ [Mn(C₂H₅O₇P₂)(OH)(H₂O)₃]⁻ + 2 H₂O.", "ωB97M-V": 59.3, "PBE0-D3(BJ)": 62.3, "r²SCAN-D4": 62.3, "LC-ωPBE-D3(BJ)": 60.8}, {"member": "Fe", "note": "[Fe(H₂O)₆]³⁺ + C₂H₄O₇P₂⁴⁻ ⇌ [Fe(C₂H₅O₇P₂)(OH)(H₂O)₃]⁻ + 2 H₂O.", "ωB97M-V": 54.6, "PBE0-D3(BJ)": 57.2, "r²SCAN-D4": 57.5, "LC-ωPBE-D3(BJ)": 56.5}, {"member": "Co", "note": "[Co(H₂O)₆]³⁺ + C₂H₄O₇P₂⁴⁻ ⇌ [Co(C₂H₄O₇P₂)(H₂O)₃]⁻ + 3 H₂O. For [Co(C₂H₄O₇P₂)(H₂O)₃]⁻: Its C₂H₄O₇P₂ has a spin population of 1.1 in ωB97M-V, and so is largely a radical. The centre's oxidation state is only formal. Its record lists a doubt.", "ωB97M-V": 60.1, "PBE0-D3(BJ)": 67.6, "r²SCAN-D4": 56.5, "LC-ωPBE-D3(BJ)": 61.3}, {"member": "Ga", "note": "[Ga(H₂O)₆]³⁺ + C₂H₄O₇P₂⁴⁻ ⇌ [Ga(C₂H₅O₇P₂)(OH)(H₂O)₂]⁻ + 3 H₂O.", "ωB97M-V": 51.4, "PBE0-D3(BJ)": 54.5, "r²SCAN-D4": 52.0, "LC-ωPBE-D3(BJ)": 53.7}, {"member": "Y", "note": "[Y(H₂O)₈]³⁺ + C₂H₄O₇P₂⁴⁻ ⇌ [Y(C₂H₄O₇P₂)(H₂O)₄]⁻ + 4 H₂O.", "ωB97M-V": 34.3, "PBE0-D3(BJ)": 37.2, "r²SCAN-D4": 34.9, "LC-ωPBE-D3(BJ)": 37.0}, {"member": "Mo", "note": "[Mo(H₂O)₆]³⁺ + C₂H₄O₇P₂⁴⁻ ⇌ [Mo(C₂H₅O₇P₂)(OH)(H₂O)₃]⁻ + 2 H₂O.", "ωB97M-V": 48.1, "PBE0-D3(BJ)": 50.7, "r²SCAN-D4": 50.9, "LC-ωPBE-D3(BJ)": 48.7}, {"member": "Ru", "note": "[Ru(H₂O)₆]³⁺ + C₂H₄O₇P₂⁴⁻ ⇌ [Ru(C₂H₅O₇P₂)(OH)(H₂O)₃]⁻ + 2 H₂O.", "ωB97M-V": 53.1, "PBE0-D3(BJ)": 56.0, "r²SCAN-D4": 56.4, "LC-ωPBE-D3(BJ)": 53.7}, {"member": "In", "note": "[In(H₂O)₆]³⁺ + C₂H₄O₇P₂⁴⁻ ⇌ [In(C₂H₅O₇P₂)(OH)(H₂O)₃]⁻ + 2 H₂O.", "ωB97M-V": 47.3, "PBE0-D3(BJ)": 49.7, "r²SCAN-D4": 49.2, "LC-ωPBE-D3(BJ)": 48.3}, {"member": "La", "note": "[La(H₂O)₉]³⁺ + C₂H₄O₇P₂⁴⁻ ⇌ [La(C₂H₄O₇P₂)(H₂O)₅]⁻ + 4 H₂O.", "ωB97M-V": 26.9, "PBE0-D3(BJ)": 29.8, "r²SCAN-D4": 27.8, "LC-ωPBE-D3(BJ)": 29.3}, {"member": "Ce", "note": "[Ce(H₂O)₈]³⁺ + C₂H₄O₇P₂⁴⁻ ⇌ [Ce(C₂H₄O₇P₂)(H₂O)₄]⁻ + 4 H₂O.", "ωB97M-V": 31.6, "PBE0-D3(BJ)": 34.3, "r²SCAN-D4": 33.3, "LC-ωPBE-D3(BJ)": 34.1}, {"member": "Bi", "note": "[Bi(H₂O)₈]³⁺ + C₂H₄O₇P₂⁴⁻ ⇌ [Bi(C₂H₅O₇P₂)(OH)(H₂O)₄]⁻ + 3 H₂O.", "ωB97M-V": 44.8, "PBE0-D3(BJ)": 46.7, "r²SCAN-D4": 44.8, "LC-ωPBE-D3(BJ)": 46.9}], "agreement": {"margin": 0.5, "all methods": {"on_each_member's_sign": {"agree": 16, "disagree": 0}, "on_each_pair's_order": {"agree": 107, "disagree": 7, "too_close_to_tell": 6}}, "PBE0-D3(BJ) against ωB97M-V": {"on_each_member's_sign": {"agree": 16, "disagree": 0}, "on_each_pair's_order": {"agree": 116, "disagree": 0, "too_close_to_tell": 4}, "mean_difference": 3.08, "mean_absolute_difference_as_percent_of_the_mean_size": 6.5, "mean_absolute_difference_in_changes_between_members_as_percent_of_their_mean_size": 9.3}, "r²SCAN-D4 against ωB97M-V": {"on_each_member's_sign": {"agree": 16, "disagree": 0}, "on_each_pair's_order": {"agree": 111, "disagree": 4, "too_close_to_tell": 5}, "mean_difference": 1.6, "mean_absolute_difference_as_percent_of_the_mean_size": 4.3, "mean_absolute_difference_in_changes_between_members_as_percent_of_their_mean_size": 18.2}, "LC-ωPBE-D3(BJ) against ωB97M-V": {"on_each_member's_sign": {"agree": 16, "disagree": 0}, "on_each_pair's_order": {"agree": 112, "disagree": 1, "too_close_to_tell": 7}, "mean_difference": 1.74, "mean_absolute_difference_as_percent_of_the_mean_size": 3.7, "mean_absolute_difference_in_changes_between_members_as_percent_of_their_mean_size": 7.9}}}, {"quantity": "the product's shortest bond from the centre to that ligand, in Å", "methods_and_checks": ["B3LYP-D4 in C-PCM water, with no outer waters. Each species' form was chosen by ωB97M-V, allowing for outer waters, and so needn't be its lowest without them, or in another method."], "members": [{"member": "Al", "note": "In [Al(C₂H₅O₇P₂)(OH)(H₂O)₃]⁻.", "B3LYP-D4": 1.854}, {"member": "Sc", "note": "In [Sc(C₂H₅O₇P₂)(OH)(H₂O)₃]⁻.", "B3LYP-D4": 2.039}, {"member": "Ti", "note": "In [Ti(C₂H₅O₇P₂)(OH)(H₂O)₃]⁻.", "B3LYP-D4": 2.014}, {"member": "V", "note": "In [V(C₂H₅O₇P₂)(OH)(H₂O)₃]⁻.", "B3LYP-D4": 1.943}, {"member": "Cr", "note": "In [Cr(C₂H₅O₇P₂)(OH)(H₂O)₃]⁻.", "B3LYP-D4": 1.928}, {"member": "Mn", "note": "In [Mn(C₂H₅O₇P₂)(OH)(H₂O)₃]⁻.", "B3LYP-D4": 1.9}, {"member": "Fe", "note": "In [Fe(C₂H₅O₇P₂)(OH)(H₂O)₃]⁻.", "B3LYP-D4": 1.951}, {"member": "Co", "note": "In [Co(C₂H₄O₇P₂)(H₂O)₃]⁻. For [Co(C₂H₄O₇P₂)(H₂O)₃]⁻: Its C₂H₄O₇P₂ has a spin population of 1.1 in ωB97M-V, and so is largely a radical. The centre's oxidation state is only formal.", "B3LYP-D4": 2.065}, {"member": "Ga", "note": "In [Ga(C₂H₅O₇P₂)(OH)(H₂O)₂]⁻.", "B3LYP-D4": 1.882}, {"member": "Y", "note": "In [Y(C₂H₄O₇P₂)(H₂O)₄]⁻.", "B3LYP-D4": 2.226}, {"member": "Mo", "note": "In [Mo(C₂H₅O₇P₂)(OH)(H₂O)₃]⁻.", "B3LYP-D4": 2.066}, {"member": "Ru", "note": "In [Ru(C₂H₅O₇P₂)(OH)(H₂O)₃]⁻.", "B3LYP-D4": 2.018}, {"member": "In", "note": "In [In(C₂H₅O₇P₂)(OH)(H₂O)₃]⁻.", "B3LYP-D4": 2.137}, {"member": "La", "note": "In [La(C₂H₄O₇P₂)(H₂O)₅]⁻.", "B3LYP-D4": 2.479}, {"member": "Ce", "note": "In [Ce(C₂H₄O₇P₂)(H₂O)₄]⁻.", "B3LYP-D4": 2.345}, {"member": "Bi", "note": "In [Bi(C₂H₅O₇P₂)(OH)(H₂O)₄]⁻.", "B3LYP-D4": 2.259}]}]}